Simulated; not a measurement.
{"formula": "RuSb2", "space_group": "Pnnm", "property": "shifts of the vibrations at Γ with pressure", "method": {"name": "harmonic modes at Γ, from force constants by perturbation theory in r²SCAN, in cells with 1% less and more volume, with the shape and atoms relaxed", "program": "The DFT code, with our own scripts for the modes and their slopes", "known_error": "In our tests on 14 insulators without moments, half of 62 measured slopes, all under 10 cm⁻¹ per GPa, were met within 0.4, and nine in ten within 1.1."}, "notes": ["A Grüneisen parameter is −d ln ν/d ln V, and a slope is that times the frequency over the bulk modulus, both at zero pressure and 0 K.", "In our tests, two codes' Grüneisen parameters differed by up to 0.15 for lines above 170 cm⁻¹, and mostly by up to 0.4 for those from 90 to 150, and none under 90 was compared. For a line near 90 cm⁻¹ that pressure softens fast, they were −5.9 and −4.4.", "Polar modes are taken at their transverse frequencies.", "The values leave out spin–orbit coupling."], "caution": "The crystal's structure or ground state is in some doubt; see the notes after the results.", "structure": {"cell": {"a": 5.979, "b": 6.714, "c": 3.214}, "sites": [["Ru", "2a", 0, 0, 0], ["Sb", "4g", 0.1825, 0.3588, 0]], "relaxed_in": "r²SCAN", "starting_structure": "a measured one from the Crystallography Open Database"}, "values": {"highest_mode_slope_cm-1_per_GPa": 3.7, "highest_mode_gruneisen_parameter": 1.9, "least_gruneisen_parameter_of_modes_from_50_cm-1": 0.5, "modes": [{"frequency_cm-1": 94, "symmetry": "Au", "allowed_in": "neither Raman nor infrared", "gruneisen_parameter": 0.5, "slope_cm-1_per_GPa": 0.4, "kinetic_energy_and_motion": "Sb 93%"}, {"frequency_cm-1": 106, "symmetry": "B2g", "allowed_in": "Raman", "gruneisen_parameter": 1.0, "slope_cm-1_per_GPa": 0.9, "kinetic_energy_and_motion": "Sb 100%"}, {"frequency_cm-1": 111, "symmetry": "B3g", "allowed_in": "Raman", "gruneisen_parameter": 1.0, "slope_cm-1_per_GPa": 0.9, "kinetic_energy_and_motion": "Sb 100%"}, {"frequency_cm-1": 113, "symmetry": "B2u", "allowed_in": "infrared", "gruneisen_parameter": 0.7, "slope_cm-1_per_GPa": 0.7, "kinetic_energy_and_motion": "Sb 87%"}, {"frequency_cm-1": 129, "symmetry": "B3u", "allowed_in": "infrared", "gruneisen_parameter": 0.6, "slope_cm-1_per_GPa": 0.6, "kinetic_energy_and_motion": "Sb 86%"}, {"frequency_cm-1": 171, "symmetry": "Au", "allowed_in": "neither Raman nor infrared", "gruneisen_parameter": 1.57, "slope_cm-1_per_GPa": 2.2, "kinetic_energy_and_motion": "Ru 93%; stretches Ru–Sb"}, {"frequency_cm-1": 172, "symmetry": "Ag", "allowed_in": "Raman", "gruneisen_parameter": 1.57, "slope_cm-1_per_GPa": 2.2, "kinetic_energy_and_motion": "Sb 100%"}, {"frequency_cm-1": 174, "symmetry": "B1u", "allowed_in": "infrared", "gruneisen_parameter": 1.42, "slope_cm-1_per_GPa": 2.0, "kinetic_energy_and_motion": "Ru 71%, Sb 29%; stretches Ru–Sb"}, {"frequency_cm-1": 181, "symmetry": "Ag", "allowed_in": "Raman", "gruneisen_parameter": 1.52, "slope_cm-1_per_GPa": 2.2, "kinetic_energy_and_motion": "Sb 100%"}, {"frequency_cm-1": 190, "symmetry": "B2u", "allowed_in": "infrared", "gruneisen_parameter": 2.04, "slope_cm-1_per_GPa": 3.1, "kinetic_energy_and_motion": "Ru 89%; stretches Ru–Sb"}, {"frequency_cm-1": 197, "symmetry": "B3u", "allowed_in": "infrared", "gruneisen_parameter": 2.15, "slope_cm-1_per_GPa": 3.4, "kinetic_energy_and_motion": "Ru 95%; stretches Ru–Sb"}, {"frequency_cm-1": 197, "symmetry": "B1g", "allowed_in": "Raman", "gruneisen_parameter": 1.54, "slope_cm-1_per_GPa": 2.5, "kinetic_energy_and_motion": "Sb 100%"}, {"frequency_cm-1": 217, "symmetry": "B1g", "allowed_in": "Raman", "gruneisen_parameter": 1.45, "slope_cm-1_per_GPa": 2.5, "kinetic_energy_and_motion": "Sb 100%"}, {"frequency_cm-1": 227, "symmetry": "B3u", "allowed_in": "infrared", "gruneisen_parameter": 2.06, "slope_cm-1_per_GPa": 3.8, "kinetic_energy_and_motion": "Ru 61%, Sb 39%; stretches Ru–Sb"}, {"frequency_cm-1": 243, "symmetry": "B2u", "allowed_in": "infrared", "gruneisen_parameter": 1.9, "slope_cm-1_per_GPa": 3.7, "kinetic_energy_and_motion": "Ru 69%, Sb 31%; stretches Ru–Sb"}], "bulk_modulus_GPa": 124, "percent_change_of_axes_for_1_percent_of_volume": {"a": 0.24, "b": 0.29, "c": 0.46}}, "ground_state": {"method": "r²SCAN", "program": "dft", "energy_above_hull_meV_per_atom": 0, "magnetic_order": "none"}, "notes_on_the_results": {"notes": ["A separate calculation of its harmonic spectrum, by frozen waves, found no imaginary mode at its own wavevectors.", "The remaining notes are on the crystal's structure and ground state.", "In r²SCAN, a gap as narrow as this crystal's is often half the real one, or less."]}, "run_times": {"this_property": ["r²SCAN relaxation in a fixed cell, 6 runs (6 atoms, 300 k-points): from 10 s (1 step) to 20 s (3 steps) on 4 vCPUs, summing to 94 s.", "r²SCAN DFPT Γ-point phonons with their ground state, 3 runs (6 atoms, 300 k-points): 17 to 25 s each on 16 vCPUs (AMD EPYC), summing to 65 s.", "Together these used 24 vCPU-minutes."]}}